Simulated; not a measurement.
{"formula": "Tl2NiHfO6", "space_group": "R3", "property": "magnetic ordering temperature, exchange couplings and magnons", "method": {"name": "r²SCAN+U (U = 2.4 eV on Ni) fit to collinear orders' energies, with a classical Monte Carlo", "program": "The DFT code and UppASD 6.0.2", "known_error": "On oxides and fluorides with a U it was mostly too low, and came within a quarter of the measured ordering temperature for 7 of 9 in our first test but only 1 of 11 in a second, where it gave 0.1 to 2 times the measured one, and it was far too high for a ferromagnetic iodide."}, "notes": ["These values belong to the calculated collinear order, which may well not be the real one, and another order would have others.", "The couplings are from the energies of collinear orders, with the relaxed crystal held. 17 runs were made, in cells of up to 40 atoms. The k-meshes have 36 to 90 points.", "The Curie–Weiss temperature is much rougher than an ordering temperature, and can have the wrong sign where couplings compete.", "A coupling's neighbours are the number of such pairs that an atom of its first site has, on average.", "With the same couplings, quantum spins S would have mean-field and Curie–Weiss temperatures (S + 1)/S times as large as these classical ones.", "With a U the couplings and magnons may still be too strong. Classical spins order too low, which can hide that in the temperature.", "The values leave out spin–orbit coupling.", "The remaining notes are on the crystal's structure and ground state.", "In our tests on oxides of divalent Mn or Ni, the gap in r²SCAN with a U was mostly too narrow, by up to 1.8 eV.", "r²SCAN+U can choose the wrong magnetic order, or give one to a crystal that really has none."], "caution": "Some of these results are doubtful; see the notes after them.", "structure": {"cell": {"a": 5.504, "c": 14.324}, "sites": [["Tl", "3a", 0, 0, 0], ["Tl", "3a", 0, 0, 0.4908], ["Ni", "3a", 0, 0, 0.7174], ["Hf", "3a", 0, 0, 0.2223], ["O", "9b", 0.0568, 0.709, 0.2928], ["O", "9b", 0.0594, 0.3505, 0.792]], "relaxed_in": "r²SCAN+U (U = 2.4 eV on Ni)", "starting_structure": "a calculated one from the Alexandria database"}, "values": {"neel_temperature_K": null, "mean_field_temperature_K": 4.3, "curie_weiss_temperature_K": -4.6, "model_keeps_the_order": null, "magnon_bandwidth_meV": null, "mean_spins_with_what_they_induce_μB": {"Ni": 2.0}, "chief_couplings": [{"pair": "Ni–Ni", "distance_Å": 5.5, "neighbours": 4, "spins": "opposed", "J_meV": -0.03}, {"pair": "Ni–Ni", "distance_Å": 5.5, "neighbours": 2, "spins": "parallel", "J_meV": -0.02}, {"pair": "Ni–Ni", "distance_Å": 7.95, "neighbours": 2, "spins": "opposed", "J_meV": -0.51}]}, "ground_state": {"method": "r²SCAN+U", "program": "dft", "energy_above_hull_meV_per_atom": 79, "magnetic_order": "antiferromagnetic"}, "notes_on_the_results": {"notes": ["They are fitted to E = −Σ J e·e over pairs of unit vectors, so a positive J favours parallel spins. There are 7 couplings, out to 7.9 Å, which take in those of longer bonds. Of the couplings, 3 are too small to tell from none, and taken as none. The fit has no separate term for 2 bonds within that reach, the shortest at 7.95 Å, so their couplings are either missing or taken in by others. The fit misses the energies by 0.02 meV per spin, where those energies span 1.2 meV per spin.", "All of one atom's couplings add up to: Ni +1.10 meV. In such a sum each counts as positive where it favours this order. In the model, parallel spins lie 1.1 meV per spin above this order, with the structure held.", "Cooled in UppASD, the model ends in a spiral or canted state, under 0.01 meV per spin below this order. That gain is 0.6% of the cooled state's energy. In that state the Ni–Ni pairs at 5.50 Å that are parallel in this order have a mean cosine of 0.00, and the Ni–Ni pairs at 5.50 Å that are opposed in this order have a mean cosine of −0.71. The gain is under twice what the fit misses its own energies by, so it doesn't show which state is really lower.", "In a classical Monte Carlo (UppASD) the cooled state orders at 1.3 K, against 4.3 K in mean field. Since that state isn't the collinear order that was calculated, only the mean-field figure, which is nearly the same for both, is given as a value. In one direction the order has next to no stiffness, so the Monte Carlo's figure depends much on the shape of the sample that was simulated, and isn't given as a value.", "The remaining notes are on the crystal's structure and ground state.", "The crystal's relaxation began in space group C2 with 10 atoms in the primitive cell, and didn't keep that symmetry, though it ended within 0.03 Å of some that it had lacked."]}, "run_times": {"this_property": ["r²SCAN+U single point, 17 runs (spin-polarised): from 23 s (20 atoms, 90 k-points) to 2.1 min (40 atoms, 48 k-points) on 16 vCPUs, summing to 18 min.", "UppASD, classical Heisenberg Monte Carlo temperature scan with the model's ground state (2 spins and 8 couplings per cell, supercells of some thousands of spins): 36 s on 16 vCPUs (Intel Xeon).", "Together these used 5.0 vCPU-hours."]}}